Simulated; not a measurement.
{"series": "dissociative adsorption, as the face changes (reaction: SiCl₄(g) → SiCl₃* + Cl*; crystal: 4H-SiC; cover of the other sites: H; site: an atom of a step's edge and a top atom bonded to it)", "what_changes": "the face", "about": "These values are gathered from the members' own records, and the series may have further members that aren't given here. A pair of members is compared in the methods that have both. The methods disagree on it if two put it in opposite orders, each by more than any stated margin, and it's otherwise too close to tell if one is within that margin. Signs are counted likewise. A percentage is null where the mean size is within the margin. Agreement between methods doesn't show that they're right.", "quantities": [{"quantity": "the adsorption energy, in eV", "methods_and_checks": ["Plane-wave PAW DFT on slabs in the DFT code, with no zero-point terms. A learned potential proposed the structures, r²SCAN+rVV10 converged them, and any other method is a single point on those. This sort of step missed our check against measurements. Against 3 measured activation energies of hydrides' and HCl's sticking on Si(001) and Ge(001), with zero-point terms added and the lowest of our mechanisms for each, r²SCAN+rVV10 was off by 0.33 eV on average (98% of their mean size), and too low in each. On the same structures the error was 0.26 eV (77%) in HSE06-D3(BJ), 0.21 eV (62%) in rev-vdW-DF2, 0.19 eV (57%) in RPBE. An apparent activation energy of sticking is only a rough measure of the saddle's energy from the gas. RPBE has no dispersion term, so can put a state that dispersion binds, as it does a large adsorbed molecule, far too high. The methods' agreement is therefore also counted without it."], "members": [{"member": "(000-1) with bilayer steps, at an atom of a step's edge and a top atom bonded to it (bare Si and bare C)", "r²SCAN+rVV10": -0.41, "HSE06-D3(BJ)": -0.58, "rev-vdW-DF2": -0.38, "RPBE": 0.24, "ωB97M-V": -0.52}, {"member": "(0001) with bilayer steps, at an atom of a step's edge and a top atom bonded to it (bare C and bare Si)", "r²SCAN+rVV10": -0.53, "HSE06-D3(BJ)": -0.7, "rev-vdW-DF2": -0.49, "RPBE": 0.26, "ωB97M-V": -0.65}], "agreement": {"margin": 0.03, "all methods but RPBE": {"on_each_member's_sign": {"agree": 2, "disagree": 0}, "on_each_pair's_order": {"agree": 1, "disagree": 0}}, "all methods": {"on_each_member's_sign": {"agree": 0, "disagree": 2}, "on_each_pair's_order": {"agree": 0, "disagree": 0, "too_close_to_tell": 1}}, "HSE06-D3(BJ) against r²SCAN+rVV10": {"on_each_member's_sign": {"agree": 2, "disagree": 0}, "on_each_pair's_order": {"agree": 1, "disagree": 0}, "mean_difference": -0.17, "mean_absolute_difference_as_percent_of_the_mean_size": 36.2, "mean_absolute_difference_in_changes_between_members_as_percent_of_their_mean_size": 0.0}, "rev-vdW-DF2 against r²SCAN+rVV10": {"on_each_member's_sign": {"agree": 2, "disagree": 0}, "on_each_pair's_order": {"agree": 1, "disagree": 0}, "mean_difference": 0.035, "mean_absolute_difference_as_percent_of_the_mean_size": 7.4, "mean_absolute_difference_in_changes_between_members_as_percent_of_their_mean_size": 8.3}, "ωB97M-V against r²SCAN+rVV10": {"on_each_member's_sign": {"agree": 2, "disagree": 0}, "on_each_pair's_order": {"agree": 1, "disagree": 0}, "mean_difference": -0.115, "mean_absolute_difference_as_percent_of_the_mean_size": 24.5, "mean_absolute_difference_in_changes_between_members_as_percent_of_their_mean_size": 8.3}, "RPBE against r²SCAN+rVV10": {"on_each_member's_sign": {"agree": 0, "disagree": 2}, "on_each_pair's_order": {"agree": 0, "disagree": 0, "too_close_to_tell": 1}, "mean_difference": 0.72, "mean_absolute_difference_as_percent_of_the_mean_size": 153.2, "mean_absolute_difference_in_changes_between_members_as_percent_of_their_mean_size": 116.7}}}]}